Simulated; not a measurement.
{"formula": "PuRuB4", "space_group": "Pbam", "property": "magnetic ground state among collinear orders", "method": {"name": "r²SCAN", "program": "dft", "known_error": "On compounds of Ce, Yb and the actinides in our tests, it told rightly whether a magnet has a net moment or is an antiferromagnet in 29 of 41, and gave moments to 30 of 43 that have no magnetic order."}, "notes": ["The moments are spins alone, and a site's is that within a sphere whose radius is about 0.4 of its atom's shortest bond.", "The values with spin–orbit coupling rest on a further run, with no atom moved and the spins started along c. All the others leave it out. A small change in an actinide's spin doesn't show that the coupling matters little.", "A partly filled 5f shell has several states in r²SCAN, and a calculation can end in one that is up to 0.1 eV per atom above the lowest, with another gap and another ranking of the magnetic orders. In our tests, r²SCAN's volumes for metals with moments on plutonium ran from 6% too small to 10% too large.", "The moments on plutonium are the spins alone, without the orbital moment, which opposes the spin and is usually as large or larger. The real moments on plutonium, and their order, may be quite different, and in many such metals they vanish. With five 5f electrons plutonium's real moment is about 1 μB at most, and with six it is zero, so a larger spin here doesn't mean a larger real moment.", "The fillings of the 5f orbitals in these states weren't compared, so some of the difference between them may not be a coupling of the spins.", "DFT can miss strong correlation in the 5f bands of plutonium, so the real states at the Fermi level may be quite different.", "r²SCAN can give a metal moments that are too large, or that the real one lacks, and can choose the wrong order."], "caution": "Some of these results are doubtful; see the notes after them.", "values": {"magnetic_order": "antiferromagnetic", "kind_of_order_is_decided_in_this_method": true, "net_moment_μB_per_formula_unit": 0.0, "site_moments_μB": {"Pu": [4.29, -4.29]}, "with_spin_orbit": {"sizes_of_spin_moments_μB": {"Pu": 4.03}}, "without_it_on_the_same_k_points": {"sizes_of_spin_moments_μB": {"Pu": 4.29}}, "list_of_orders": [{"order": "the ground state's order (spins opposed in all of the Pu–Pu pairs at 3.54 Å, all at 3.80 Å and none at 6.00 Å)", "energy_meV_per_magnetic_atom": -24}, {"order": "spins opposed in all of the Pu–Pu pairs at 3.54 Å, 2/3 at 3.80 Å and half at 6.00 Å", "energy_meV_per_magnetic_atom": -9.8}, {"order": "parallel spins", "energy_meV_per_magnetic_atom": 0}, {"order": "spins opposed in all of the Pu–Pu pairs at 3.54 Å, 2/3 at 3.80 Å and 3/4 at 6.00 Å", "energy_meV_per_magnetic_atom": 9.2}]}, "structure": {"cell": {"a": 5.989, "b": 11.602, "c": 3.542}, "sites": [["Pu", "4g", 0.1273, 0.1498, 0], ["Ru", "4g", 0.1358, 0.4078, 0], ["B", "4h", 0.0257, 0.6913, 0.5], ["B", "4h", 0.113, 0.5466, 0.5], ["B", "4h", 0.1367, 0.9687, 0.5], ["B", "4h", 0.2129, 0.8144, 0.5]], "relaxed_in": "r²SCAN", "starting_structure": "a calculated one from the Materials Project"}, "ground_state": {"method": "r²SCAN", "program": "dft", "energy_above_hull_meV_per_atom": 5}, "notes_on_the_results": {"notes": ["By their coarse meshes of k-points, the list's energies can be several meV off.", "The crystal lies 5 meV per atom above another structure of this formula, one from the Materials Project in space group Cmmm.", "Spins are opposed in all of the Pu–Pu pairs at 3.54 Å and in all at 3.79 Å.", "This is the lowest state found from 13 collinear starts. The list's distances and energies, per Pu, are from rougher runs with fewer k-points, on the structure relaxed from parallel spins. With the two compared states relaxed and with the full k-points, this state lies 27 meV per Pu below parallel spins. The list leaves out further states, from +26 up."]}}